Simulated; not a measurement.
{"material": "amorphous Ga₀.₈Si₀.₂O₁.₆ on GaN", "family": "amorphous insulators on GaN and silicon carbide", "design": {"channel": "GaN", "host": "Ga", "guest": "Si", "share": 0.2, "nitrogen": 0}, "what": "one cell of amorphous Ga₀.₈Si₀.₂O₁.₆", "formula": "Ga36O72Si9", "method": "Quenched from the melt with the learned potential PET-MAD, which also gave the vibrations, and relaxed with its cell in r²SCAN (our DFT code). The gap with vibrations is from one snapshot, so its difference from the gap at rest is noisy. A gap is at Γ. It passes over one filled level for every 20 anions, and up to as many empty ones that are spread over fewer than ten atoms. The optical permittivity is from r²SCAN in VASP.", "check_against_measurements": {"summary": "Barriers for holes were compared with 18 photoemission values from three groups, mostly of simple oxides on GaN. A change of insulator within one group's values was 0.63 eV off, against 1.03 eV for predicting no change, but among the metal oxides alone it was hardly better than predicting no change. Barriers for electrons failed the same check (1.6 eV off, no better than no change), and oxynitrides, the interface's own dipole and the other properties are unchecked.", "properties": {"barrier for holes": {"bar": "missed, with an error in a change of 0.63 eV, where 0.5 was allowed and predicting no change gives 1.03", "least_change_taken_as_resolved": "0.65 eV"}}, "failed": {"barrier for electrons": "an error in a change of 1.63 eV, against a bar of 0.50 and 1.60 for predicting no change"}}, "known_limit": "Against 12 measured cases on GaN and SiC, ten of this method's conduction edges were within about 0.8 eV, as often high as low. MgO's was about 3 eV too low, and that of an oxide of Al and Ti 1.5 eV too high. So a change in the barrier for electrons between insulators was no better than predicting none.", "caveats": ["By our own rule, a cell is partly crystallised if its cations' strongest Bragg peak is over half a perfect crystal's. Glassy ones have 0.15 to 0.4 of it, and some lie between.", "The hybrid's gaps of these glasses can miss those of real films by about 2 eV either way. Silica's is 9.9 eV against a measured 8.9 (Afanas'ev and Stesmans, 2000), and MgO's barriers on GaN are 2.3 eV for holes and 0.1 for electrons, against a measured 1.2 and 2.8 (Supardan and colleagues, 2019)."], "quench_ps": 13.8, "partly_crystallised": false, "density_g_cm3": 4.195, "optical_permittivity_zz": 2.973, "gap_ev": {"r2scan": 2.971, "hse06": 4.144, "dielectric_dependent_pbe0": 5.775, "dielectric_dependent_pbe0_with_vibrations": 5.446}, "cations": {"Ga": {"anions_around": 4.361, "median_bond_angstrom": 1.881}, "Si": {"anions_around": 4.0, "median_bond_angstrom": 1.629}}, "largest_force_left_ev_angstrom": 0.04, "structure_from_learned_potential": {"lattice_angstrom": [[11.746, 0.0, 0.0], [0.0, 11.746, 0.0], [0.0, 0.0, 11.746]], "sites_fractional": [["Ga", 0.8414, 0.6767, 0.1542], ["O", 0.5061, 0.8794, 0.4306], ["Ga", 0.1505, 0.0179, 0.8166], ["O", 0.1697, 0.3353, 0.7153], ["O", 0.3023, 0.0451, 0.7967], ["O", 0.0401, 0.1417, 0.1333], ["O", 0.0423, 0.7271, 0.5026], ["Ga", 0.5035, 0.729, 0.4623], ["O", 0.7172, 0.8729, 0.7361], ["Ga", 0.3297, 0.8105, 0.1707], ["O", 0.0066, 0.5416, 0.6737], ["O", 0.7162, 0.924, 0.4863], ["O", 0.1833, 0.9134, 0.9299], ["O", 0.5542, 0.7323, 0.6186], ["Ga", 0.5706, 0.6605, 0.207], ["O", 0.4323, 0.5893, 0.5214], ["O", 0.7507, 0.3272, 0.4999], ["O", 0.7969, 0.105, 0.6239], ["O", 0.3626, 0.9559, 0.5864], ["O", 0.6955, 0.7072, 0.1329], ["O", 0.7386, 0.2997, 0.242], ["O", 0.3893, 0.3595, 0.0656], ["O", 0.9693, 0.3271, 0.2927], ["O", 0.5801, 0.0958, 0.4396], ["O", 0.9338, 0.2738, 0.6977], ["Ga", 0.2437, 0.2047, 0.3949], ["Si", 0.6728, 0.4326, 0.7921], ["O", 0.7804, 0.4937, 0.3322], ["Ga", 0.0522, 0.5731, 0.5196], ["Ga", 0.5545, 0.8495, 0.7197], ["Si", 0.3017, 0.6258, 0.5583], ["O", 0.8888, 0.2722, 0.9735], ["Ga", 0.3021, 0.3826, 0.7683], ["O", 0.6988, 0.301, 0.7506], ["O", 0.1995, 0.7372, 0.1246], ["O", 0.6056, 0.6554, 0.3656], ["Ga", 0.53, 0.2418, 0.8138], ["Ga", 0.9979, 0.659, 0.7716], ["O", 0.4717, 0.6141, 0.8107], ["O", 0.2533, 0.939, 0.2509], ["O", 0.1775, 0.3147, 0.9782], ["Ga", 0.7626, 0.1638, 0.9505], ["Ga", 0.8277, 0.0365, 0.4807], ["O", 0.6231, 0.1241, 0.8608], ["Ga", 0.725, 0.452, 0.1898], ["O", 0.1238, 0.1033, 0.3477], ["O", 0.0727, 0.5466, 0.3124], ["O", 0.2895, 0.6469, 0.6951], ["Ga", 0.9588, 0.7991, 0.3925], ["O", 0.8425, 0.5054, 0.1013], ["Ga", 0.159, 0.7653, 0.9753], ["O", 0.0625, 0.1364, 0.8736], ["O", 0.1416, 0.4988, 0.1011], ["Ga", 0.3616, 0.0919, 0.6567], ["Ga", 0.7945, 0.81, 0.6132], ["Ga", 0.7902, 0.2665, 0.6285], ["Ga", 0.3516, 0.9144, 0.9109], ["Ga", 0.3353, 0.0562, 0.1659], ["Ga", 0.0341, 0.8697, 0.624], ["O", 0.8538, 0.7173, 0.3145], ["O", 0.0847, 0.6551, 0.8955], ["Ga", 0.4252, 0.3082, 0.5593], ["Ga", 0.143, 0.4823, 0.9542], ["Ga", 0.8732, 0.4293, 0.9669], ["O", 0.409, 0.4239, 0.6637], ["O", 0.9185, 0.9054, 0.5184], ["O", 0.8753, 0.1364, 0.3756], ["O", 0.3026, 0.1964, 0.542], ["O", 0.3538, 0.14, 0.3], ["O", 0.1814, 0.8462, 0.6676], ["O", 0.0426, 0.0154, 0.6979], ["O", 0.7716, 0.4874, 0.8667], ["O", 0.5692, 0.9907, 0.6361], ["O", 0.3077, 0.7356, 0.9111], ["O", 0.5817, 0.5021, 0.146], ["O", 0.175, 0.9307, 0.4671], ["O", 0.4314, 0.7184, 0.2333], ["Ga", 0.755, 0.6302, 0.4065], ["O", 0.4857, 0.8881, 0.8464], ["Si", 0.0677, 0.4131, 0.3533], ["Si", 0.6745, 0.2095, 0.1541], ["Si", 0.3104, 0.271, 0.9966], ["O", 0.6464, 0.5043, 0.6804], ["O", 0.8293, 0.0722, 0.8408], ["Si", 0.2611, 0.8725, 0.5582], ["Si", 0.5835, 0.9724, 0.4946], ["O", 0.558, 0.3967, 0.8713], ["O", 0.0323, 0.8992, 0.2994], ["O", 0.2057, 0.544, 0.5153], ["O", 0.0079, 0.4447, 0.8815], ["O", 0.9817, 0.7077, 0.1095], ["O", 0.3026, 0.1448, 0.0463], ["O", 0.3787, 0.9281, 0.0742], ["O", 0.9339, 0.7858, 0.7165], ["O", 0.7523, 0.1129, 0.0972], ["Ga", 0.9896, 0.1651, 0.273], ["Ga", 0.5141, 0.5762, 0.6639], ["O", 0.6523, 0.2975, 0.045], ["O", 0.7978, 0.6748, 0.5451], ["Si", 0.1459, 0.9641, 0.3368], ["O", 0.2766, 0.5102, 0.8675], ["Ga", 0.0926, 0.6206, 0.1748], ["O", 0.309, 0.7549, 0.5008], ["Ga", 0.9504, 0.1279, 0.7603], ["Ga", 0.5322, 0.4021, 0.033], ["Ga", 0.5006, 0.1896, 0.3463], ["Ga", 0.0313, 0.3937, 0.7288], ["O", 0.5562, 0.1674, 0.2044], ["O", 0.4761, 0.2009, 0.6723], ["O", 0.1822, 0.3394, 0.3553], ["O", 0.4729, 0.322, 0.4176], ["Ga", 0.0428, 0.2193, 0.0039], ["Si", 0.3382, 0.633, 0.8247], ["O", 0.9988, 0.4325, 0.4744], ["Ga", 0.7012, 0.0347, 0.743], ["Ga", 0.8308, 0.3435, 0.375], ["O", 0.369, 0.2704, 0.8657]]}, "structure_after_r2scan": {"lattice_angstrom": [[11.703, -0.446, 0.089], [-0.446, 11.207, -0.092], [0.089, -0.092, 11.836]], "sites_fractional": [["Ga", 0.835, 0.6898, 0.1438], ["O", 0.499, 0.8779, 0.4289], ["Ga", 0.1306, 0.0104, 0.8292], ["O", 0.2032, 0.3435, 0.7088], ["O", 0.2868, 0.0447, 0.8077], ["O", 0.0493, 0.1479, 0.1289], ["O", 0.03, 0.7164, 0.5088], ["Ga", 0.5082, 0.7232, 0.4536], ["O", 0.6963, 0.8475, 0.756], ["Ga", 0.3325, 0.8076, 0.1484], ["O", 0.0046, 0.5179, 0.6777], ["O", 0.7078, 0.9783, 0.427], ["O", 0.1286, 0.9265, 0.9563], ["O", 0.5791, 0.7289, 0.5983], ["Ga", 0.5775, 0.6764, 0.1965], ["O", 0.425, 0.5837, 0.5221], ["O", 0.7401, 0.292, 0.5017], ["O", 0.8077, 0.0939, 0.6366], ["O", 0.3691, 0.9273, 0.619], ["O", 0.6989, 0.7414, 0.118], ["O", 0.7101, 0.2737, 0.247], ["O", 0.3916, 0.3952, 0.0734], ["O", 0.9516, 0.34, 0.2636], ["O", 0.5257, 0.109, 0.4639], ["O", 0.9469, 0.2632, 0.6872], ["Ga", 0.2346, 0.1962, 0.4085], ["Si", 0.7101, 0.4739, 0.8072], ["O", 0.7701, 0.4708, 0.3459], ["Ga", 0.0429, 0.5604, 0.5319], ["Ga", 0.536, 0.8418, 0.7144], ["Si", 0.2913, 0.61, 0.551], ["O", 0.886, 0.2743, 0.9929], ["Ga", 0.3272, 0.3969, 0.7805], ["O", 0.7124, 0.3475, 0.7378], ["O", 0.203, 0.714, 0.1001], ["O", 0.6067, 0.658, 0.3526], ["Ga", 0.5524, 0.2649, 0.8145], ["Ga", 0.9613, 0.6151, 0.7941], ["O", 0.4644, 0.6772, 0.7809], ["O", 0.2769, 0.9357, 0.2433], ["O", 0.1938, 0.3284, 0.9823], ["Ga", 0.7693, 0.1527, 0.9558], ["Ga", 0.8407, 0.04, 0.4826], ["O", 0.6463, 0.149, 0.8495], ["Ga", 0.7219, 0.4368, 0.204], ["O", 0.1246, 0.0807, 0.3419], ["O", 0.0933, 0.5472, 0.3012], ["O", 0.2728, 0.6268, 0.6876], ["Ga", 0.9559, 0.7907, 0.3969], ["O", 0.8251, 0.5157, 0.1058], ["Ga", 0.1055, 0.7748, 0.9894], ["O", 0.0587, 0.1513, 0.8622], ["O", 0.0562, 0.4919, 0.0746], ["Ga", 0.3626, 0.0809, 0.6691], ["Ga", 0.7538, 0.7295, 0.6669], ["Ga", 0.8007, 0.2677, 0.6317], ["Ga", 0.3616, 0.9339, 0.9025], ["Ga", 0.364, 0.0692, 0.1668], ["Ga", 0.0085, 0.8423, 0.6283], ["O", 0.8555, 0.7058, 0.3033], ["O", 0.0811, 0.6462, 0.8903], ["Ga", 0.4467, 0.297, 0.5651], ["Ga", 0.1507, 0.494, 0.949], ["Ga", 0.9132, 0.4408, 0.9974], ["O", 0.453, 0.4257, 0.6819], ["O", 0.9306, 0.9124, 0.5035], ["O", 0.9011, 0.1574, 0.3851], ["O", 0.3074, 0.1899, 0.5493], ["O", 0.3421, 0.17, 0.2989], ["O", 0.1623, 0.8343, 0.6586], ["O", 0.0273, 0.9902, 0.7097], ["O", 0.8306, 0.5223, 0.8675], ["O", 0.593, 0.979, 0.6237], ["O", 0.2924, 0.7765, 0.8818], ["O", 0.5936, 0.5095, 0.1595], ["O", 0.2139, 0.9436, 0.4626], ["O", 0.4334, 0.7163, 0.2059], ["Ga", 0.749, 0.62, 0.3995], ["O", 0.4958, 0.9412, 0.8265], ["Si", 0.0509, 0.4139, 0.3416], ["Si", 0.6455, 0.1852, 0.1501], ["Si", 0.3232, 0.2884, 0.0044], ["O", 0.6736, 0.5784, 0.7244], ["O", 0.8281, 0.0496, 0.8522], ["Si", 0.2567, 0.8611, 0.5612], ["Si", 0.5823, 0.9852, 0.4839], ["O", 0.5987, 0.4311, 0.8895], ["O", 0.0721, 0.8443, 0.3005], ["O", 0.1918, 0.5178, 0.5091], ["O", 0.0267, 0.4158, 0.8763], ["O", 0.983, 0.7242, 0.0976], ["O", 0.3208, 0.1573, 0.0508], ["O", 0.384, 0.9361, 0.0584], ["O", 0.9083, 0.7459, 0.7269], ["O", 0.7216, 0.0906, 0.0901], ["Ga", 0.0171, 0.1806, 0.2727], ["Ga", 0.5204, 0.5816, 0.662], ["O", 0.6192, 0.2824, 0.0542], ["O", 0.7995, 0.6731, 0.532], ["Si", 0.1695, 0.9456, 0.3337], ["O", 0.2955, 0.534, 0.8775], ["Ga", 0.0808, 0.6243, 0.1714], ["O", 0.2932, 0.7413, 0.4947], ["Ga", 0.9403, 0.1114, 0.7538], ["Ga", 0.541, 0.4178, 0.0411], ["Ga", 0.4905, 0.2026, 0.3503], ["Ga", 0.0585, 0.3758, 0.7287], ["O", 0.5274, 0.1273, 0.2096], ["O", 0.4823, 0.1988, 0.6849], ["O", 0.1399, 0.3084, 0.3517], ["O", 0.4874, 0.3442, 0.4269], ["Ga", 0.0457, 0.2244, 0.9997], ["Si", 0.327, 0.6641, 0.8099], ["O", 0.9758, 0.4287, 0.4579], ["Ga", 0.6983, 0.0177, 0.7503], ["Ga", 0.8263, 0.3128, 0.3763], ["O", 0.3951, 0.2928, 0.8778]]}, "run_times": ["r²SCAN and HSE06 on the channel's crystal in our DFT code (4 atoms): 11 s on 16 vCPUs (Intel Xeon).", "melt, quench and vibrations of the glass with PET-MAD, 6 runs (117 atoms): 2,373 to 4,207 s each on 4 vCPUs (AMD EPYC).", "r²SCAN relaxation of the glass in our DFT code, 6 runs (117 atoms): 227 to 546 s each on 16 vCPUs (AMD EPYC, Intel Xeon).", "levels of the glass in our DFT code, once with HSE06 and twice with dielectric-dependent PBE0, 6 runs (117 atoms): 322 to 567 s each on 16 vCPUs (AMD EPYC).", "melt and quench of the insulator on the channel with PET-MAD, 10 runs (307 atoms): 1,453 to 2,042 s each on 16 vCPUs (AMD EPYC).", "r²SCAN relaxation of the stack in our DFT code, 10 runs (397 atoms): 385 to 1,086 s each on 16 vCPUs (AMD EPYC, Intel Xeon)."]}